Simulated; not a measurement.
{"material": "amorphous SiO₂/largely crystalline HfO₂ with an oxide layer of 50% Cs and 50% Tl", "family": "dipole layers between amorphous silica and largely crystalline hafnia", "design": {"dopant": "Tl", "codopant": "Cs", "share": 50}, "added_cations_1e14_per_cm2": {"Cs": 3.63, "Tl": 3.63}, "method": "Learned potentials made this structure. NEP89 quenched the two films, and PET-MAD relaxed them, and then, with every mass set to 25 u, melted the middle of the stack at 5000 K, held it at 3200 K for 4.5 ps, cooled it to 1400 K in 9 ps and then to 100 K, and relaxed it. r²SCAN at 500 eV (PAW, Γ point, dipole correction) then relaxed it for up to 12 steps, towards 0.12 eV/Å. Atoms tagged 0 stayed where the potentials put them, and those tagged 2 moved as one body. The undoped stacks' and crystalline oxides' values were calculated beforehand in the DFT code, with the same PAW files. A threshold shift is the vacuum step of a blank, which is the same stack with a layer of HfO₂, less this stack's.", "check_against_measurements": "This method missed its check: for six elements, differences between mean shifts were 0.32 V off, where 0.25 was allowed and predicting no change gives 0.44. That supports a large change's direction, and not its size. The other quantities are unchecked. No measured shift was compared for Cs. No measured shift was compared for Tl.", "limits": "There is no silicon channel, gate metal or fixed charge, and the layer was put at the interface by hand. The potentials have no explicit long-range electrostatics. PET-MAD's energies favour large dipoles more than r²SCAN's do, so it probably exaggerates differences between layers. The slab's free faces can set its gap. The melt's height is fixed by an assumed volume for each oxide, which the added thickness mostly repeats.", "note": "This is one small glass. Its step scatters from glass to glass by 0.6 to 1.2 V, depending on the layer, so only the mean of many is a prediction. A state's shares are as the DFT code divides it among the atoms, and another division would give other shares.", "zero_of_the_shifts": "The blank only adds HfO₂ to HfO₂, which should shift nothing, yet its vacuum step lies 0.26 ± 0.05 V from that of the stack with no layer, for an unknown cause. So the zero of these shifts is unsure by about that much, and those from the blank were mostly more negative than the measured ones.", "threshold_shift_of_all_cells_V": {"mean": -1.722, "standard_error": 0.103, "cells": 122, "mean_from_the_stack_with_no_layer": -1.457}, "r2SCAN": {"vacuum_step_hafnia_less_silica_eV": 2.493, "slab_gap_eV": 1.047, "highest_filled_state_shares": {"O": 0.54, "Si": 0.0, "Hf": 0.05, "Cs": 0.01, "Tl": 0.4}, "lowest_empty_state_shares": {"O": 0.66, "Si": 0.32, "Hf": 0.0, "Cs": 0.03, "Tl": 0.0}, "threshold_shift_V": -3.583, "largest_force_left_eV_per_angstrom": 0.116, "dopants": {"Cs": {"effective_coordination_number": 4.46, "oxygen_bond_angstrom": 3.077, "share_of_its_oxygens_on_Si": 0.56, "share_of_its_oxygens_on_Hf": 0.44}, "Tl": {"effective_coordination_number": 3.06, "oxygen_bond_angstrom": 2.518, "share_of_its_oxygens_on_Si": 0.1, "share_of_its_oxygens_on_Hf": 0.9}}, "Si_O_Si_bridges": 47, "oxygens_on_one_Si": 2, "O_O_bonds": 0}, "structure_from_the_learned_potentials": {"cell_angstrom": [10.5, 10.5, 30.0], "elements": "O O O Si O O Si Si O O O O O O Si O O Si Si O O O Si O O Si Si Si Si O O O Si Si O O O O O O O O O Si O Si O O O O O O Si Si Si O Si O Si O Si O O Si O Si Si O O O O O O O Hf Hf O O O Hf O O O Hf O Hf Hf O O O O Hf O Hf O O Hf O Hf O Hf O O Hf O Hf O O O O O O Hf O O O O Hf Hf Hf O O O O O Hf O Hf O O O Hf Hf Hf O O Hf O Hf O O O O O Cs O Cs Cs Cs O O Tl Tl Tl Tl O", "tags": "010101000100110001111001111100000010100001110011001100111000000011110011212111122111122221111111211112222122122221112211222111121211211221221121111111111111", "positions_angstrom": [[1.491, 1.993, 8.812], [0.298, 4.256, 9.544], [9.067, 2.102, 5.307], [4.621, 9.319, 11.71], [9.126, 8.83, 7.464], [2.688, 5.686, 12.249], [10.117, 4.784, 8.188], [3.852, 3.66, 6.476], [1.049, 8.034, 7.531], [4.759, 8.768, 10.178], [8.272, 7.332, 5.464], [5.706, 0.946, 8.033], [7.374, 2.133, 9.783], [0.436, 10.067, 9.075], [5.2, 6.271, 7.09], [8.322, 10.027, 5.269], [3.523, 3.583, 8.036], [0.77, 0.954, 9.826], [2.147, 4.168, 11.843], [9.077, 4.68, 13.96], [8.777, 8.697, 11.678], [2.605, 4.09, 5.563], [10.39, 8.672, 8.467], [1.732, 0.768, 11.096], [9.305, 6.035, 11.625], [8.507, 2.031, 10.982], [7.594, 9.793, 11.389], [9.522, 4.603, 12.48], [1.323, 4.971, 5.938], [8.034, 4.657, 5.66], [4.728, 7.453, 6.084], [4.507, 6.543, 8.537], [7.152, 0.854, 8.785], [3.943, 8.838, 6.38], [2.604, 7.33, 10.099], [4.949, 4.838, 6.386], [0.597, 4.096, 12.253], [9.481, 3.463, 7.484], [6.614, 1.457, 5.588], [8.233, 0.871, 7.566], [0.058, 4.29, 5.198], [7.354, 10.052, 9.774], [2.913, 2.822, 12.432], [3.824, 7.894, 9.192], [1.112, 4.947, 7.566], [1.286, 8.006, 5.918], [9.881, 1.57, 10.334], [2.646, 4.073, 10.291], [4.82, 10.1, 5.953], [6.773, 6.34, 7.351], [8.556, 3.472, 11.674], [10.059, 7.657, 9.68], [9.26, 3.594, 5.867], [5.319, 1.043, 6.443], [1.959, 3.585, 8.911], [3.542, 8.248, 12.372], [2.69, 1.13, 12.371], [9.29, 6.03, 7.549], [9.034, 8.709, 5.84], [0.013, 8.662, 5.19], [8.076, 6.075, 6.467], [2.578, 8.879, 5.53], [1.52, 6.485, 5.441], [8.101, 0.973, 5.943], [6.214, 9.331, 12.146], [2.408, 7.231, 11.73], [9.866, 7.512, 11.284], [0.851, 7.677, 12.003], [3.565, 8.89, 7.959], [4.25, 2.17, 6.047], [4.118, 0.354, 11.946], [8.0, 0.794, 11.962], [6.942, 5.44, 24.104], [8.097, 2.33, 18.772], [4.23, 5.677, 24.203], [4.496, 9.168, 20.688], [2.814, 1.925, 18.718], [8.476, 10.369, 19.647], [8.251, 7.47, 19.77], [4.346, 1.774, 24.243], [8.254, 0.326, 24.245], [2.616, 6.672, 21.185], [7.656, 4.194, 21.04], [6.579, 6.847, 18.866], [5.382, 5.192, 18.779], [7.011, 7.368, 23.417], [1.447, 3.633, 22.634], [5.308, 7.39, 24.636], [0.027, 3.558, 24.222], [3.131, 7.95, 15.843], [5.27, 7.315, 20.306], [3.994, 5.376, 20.38], [0.564, 8.845, 18.779], [4.101, 2.064, 20.263], [8.302, 1.409, 21.892], [0.101, 5.996, 18.826], [9.604, 9.148, 24.038], [2.785, 3.738, 20.9], [6.786, 3.659, 19.253], [3.644, 2.85, 15.678], [9.491, 8.966, 20.444], [8.07, 8.126, 24.81], [8.357, 6.25, 22.272], [9.22, 5.177, 23.797], [5.737, 2.024, 22.81], [9.444, 1.693, 20.098], [2.76, 2.184, 23.161], [4.94, 5.464, 22.388], [5.137, 0.108, 16.392], [2.375, 5.09, 23.64], [3.024, 0.066, 24.402], [8.529, 9.081, 22.328], [6.432, 3.946, 22.655], [0.424, 10.384, 20.866], [3.246, 9.191, 22.173], [5.314, 3.599, 20.784], [10.303, 6.837, 24.283], [4.219, 9.004, 23.873], [1.64, 0.121, 19.075], [4.148, 8.986, 17.065], [4.677, 3.725, 24.718], [5.538, 0.085, 24.363], [8.065, 3.364, 23.701], [5.462, 0.387, 20.737], [0.166, 7.272, 21.025], [9.318, 5.545, 20.396], [2.804, 0.605, 20.807], [9.431, 1.869, 23.58], [2.891, 5.882, 18.726], [0.252, 0.42, 24.19], [7.909, 5.249, 18.626], [3.986, 1.6, 17.074], [6.874, 0.184, 22.737], [1.52, 7.172, 19.448], [10.095, 3.669, 20.076], [2.923, 7.418, 24.099], [1.733, 0.288, 22.669], [2.591, 0.012, 17.092], [1.339, 6.895, 22.891], [5.844, 8.838, 22.47], [0.376, 1.976, 22.104], [0.088, 5.129, 22.222], [0.881, 8.864, 23.006], [5.908, 7.975, 17.411], [8.112, 0.088, 16.963], [3.332, 8.926, 19.034], [5.754, 4.61, 10.417], [9.385, 6.292, 16.224], [5.984, 2.35, 14.018], [0.192, 1.287, 18.544], [5.278, 2.318, 18.503], [1.254, 9.316, 15.272], [1.286, 2.6, 15.063], [1.004, 3.78, 18.167], [3.94, 5.487, 16.443], [2.168, 0.651, 13.763]]}, "structure_after_r2SCAN": {"cell_angstrom": [10.5, 10.5, 30.0], "elements": "O O O Si O O Si Si O O O O O O Si O O Si Si O O O Si O O Si Si Si Si O O O Si Si O O O O O O O O O Si O Si O O O O O O Si Si Si O Si O Si O Si O O Si O Si Si O O O O O O O Hf Hf O O O Hf O O O Hf O Hf Hf O O O O Hf O Hf O O Hf O Hf O Hf O O Hf O Hf O O O O O O Hf O O O O Hf Hf Hf O O O O O Hf O Hf O O O Hf Hf Hf O O Hf O Hf O O O O O Cs O Cs Cs Cs O O Tl Tl Tl Tl O", "tags": "010101000100110001111001111100000010100001110011001100111000000011110011212111122111122221111111211112222122122221112211222111121211211221221121111111111111", "positions_angstrom": [[1.491, 1.993, 8.812], [0.295, 4.254, 9.534], [9.067, 2.102, 5.307], [4.624, 9.334, 11.703], [9.126, 8.83, 7.464], [2.694, 5.707, 12.243], [10.117, 4.784, 8.188], [3.852, 3.66, 6.476], [1.049, 8.034, 7.531], [4.77, 8.754, 10.17], [8.272, 7.332, 5.464], [5.706, 0.946, 8.033], [7.373, 2.144, 9.771], [0.449, 10.069, 9.063], [5.2, 6.271, 7.09], [8.322, 10.027, 5.269], [3.523, 3.583, 8.036], [0.774, 0.954, 9.849], [2.151, 4.174, 11.871], [9.086, 4.76, 13.95], [8.78, 8.706, 11.655], [2.605, 4.09, 5.563], [10.39, 8.672, 8.467], [1.722, 0.786, 11.118], [9.303, 6.032, 11.579], [8.506, 2.033, 10.984], [7.591, 9.799, 11.391], [9.541, 4.632, 12.48], [1.323, 4.971, 5.938], [8.034, 4.657, 5.66], [4.728, 7.453, 6.084], [4.507, 6.543, 8.537], [7.152, 0.854, 8.785], [3.943, 8.838, 6.38], [2.595, 7.34, 10.093], [4.949, 4.838, 6.386], [0.596, 4.122, 12.231], [9.481, 3.463, 7.484], [6.614, 1.457, 5.588], [8.233, 0.871, 7.566], [0.058, 4.29, 5.198], [7.357, 10.054, 9.761], [2.93, 2.836, 12.406], [3.825, 7.892, 9.202], [1.112, 4.947, 7.566], [1.286, 8.006, 5.918], [9.864, 1.566, 10.3], [2.638, 4.104, 10.299], [4.82, 10.1, 5.953], [6.773, 6.34, 7.351], [8.578, 3.469, 11.689], [10.05, 7.659, 9.666], [9.26, 3.594, 5.867], [5.319, 1.043, 6.443], [1.966, 3.572, 8.944], [3.544, 8.257, 12.353], [2.726, 1.142, 12.393], [9.29, 6.03, 7.549], [9.034, 8.709, 5.84], [0.013, 8.662, 5.19], [8.076, 6.075, 6.467], [2.578, 8.879, 5.53], [1.52, 6.485, 5.441], [8.101, 0.973, 5.943], [6.219, 9.3, 12.121], [2.404, 7.248, 11.734], [9.862, 7.516, 11.28], [0.843, 7.678, 11.986], [3.565, 8.89, 7.959], [4.25, 2.17, 6.047], [4.125, 0.365, 11.855], [7.997, 0.796, 11.948], [7.499, 5.951, 24.35], [8.592, 2.756, 19.019], [4.787, 6.188, 24.45], [5.08, 9.658, 20.94], [3.331, 2.371, 18.9], [8.992, 10.807, 19.915], [8.846, 7.906, 19.979], [4.903, 2.285, 24.49], [8.811, 0.836, 24.492], [3.19, 7.193, 21.421], [8.198, 4.724, 21.253], [7.153, 7.315, 19.106], [5.924, 5.694, 19.043], [7.568, 7.878, 23.664], [2.005, 4.144, 22.881], [5.865, 7.901, 24.883], [0.584, 4.068, 24.469], [3.792, 8.345, 16.104], [5.871, 7.818, 20.55], [4.561, 5.881, 20.646], [1.143, 9.311, 18.992], [4.61, 2.577, 20.467], [8.849, 1.921, 22.133], [0.648, 6.46, 19.063], [10.161, 9.658, 24.285], [3.326, 4.258, 21.11], [7.32, 4.134, 19.486], [4.115, 3.09, 15.72], [10.026, 9.423, 20.728], [8.627, 8.636, 25.057], [8.914, 6.761, 22.519], [9.777, 5.688, 24.044], [6.294, 2.535, 23.057], [9.973, 2.151, 20.346], [3.317, 2.694, 23.408], [5.497, 5.975, 22.635], [5.729, 0.571, 16.67], [2.933, 5.6, 23.887], [3.582, 0.577, 24.649], [9.086, 9.592, 22.575], [6.989, 4.456, 22.902], [0.938, 10.881, 21.075], [3.814, 9.743, 22.406], [5.858, 4.071, 21.03], [10.86, 7.348, 24.53], [4.776, 9.515, 24.119], [2.168, 0.604, 19.332], [4.746, 9.448, 17.331], [5.234, 4.235, 24.964], [6.095, 0.596, 24.61], [8.622, 3.875, 23.948], [5.966, 0.912, 20.945], [0.725, 7.757, 21.273], [9.874, 6.009, 20.661], [3.283, 1.182, 21.053], [9.988, 2.38, 23.826], [3.468, 6.414, 18.95], [0.809, 0.93, 24.437], [8.434, 5.689, 18.775], [4.506, 2.039, 17.27], [7.431, 0.695, 22.984], [2.055, 7.639, 19.69], [10.625, 4.124, 20.275], [3.48, 7.928, 24.345], [2.29, 0.798, 22.916], [3.116, 0.45, 17.249], [1.896, 7.406, 23.138], [6.401, 9.349, 22.716], [0.925, 2.482, 22.349], [0.634, 5.617, 22.442], [1.438, 9.374, 23.253], [6.49, 8.433, 17.642], [8.727, 0.416, 17.277], [3.932, 9.484, 19.268], [5.671, 4.621, 10.872], [9.862, 6.451, 16.423], [6.972, 2.875, 14.79], [0.705, 1.734, 18.753], [5.769, 2.886, 18.659], [1.761, 9.464, 15.759], [1.779, 2.594, 15.424], [1.49, 4.214, 18.371], [4.478, 5.913, 16.806], [2.261, 0.637, 13.781]]}, "run_times": ["melt and quench of 2 cells with the learned potential PET-MAD, 64 runs (156 atoms): 1,880 to 4,487 s each on 4 vCPUs (AMD EPYC, Intel Xeon).", "r²SCAN relaxation, 124 runs (156 atoms): 123 to 1,184 s each on 16 vCPUs (AMD EPYC, Intel Xeon).", "HSE06 single point, 4 runs (156 atoms): 455 to 1,571 s each on 16 vCPUs (AMD EPYC, Intel Xeon)."]}